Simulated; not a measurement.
{"formula": "CuAgAu2", "space_group": "P4/mmm", "property": "band gap", "method": {"name": "HSE06, without phonons or spin–orbit coupling", "program": "dft", "known_error": "In our tests HSE06 closed several narrow gaps, of up to 0.3 eV, and an optical one of 0.75 eV. A zero can also be false where the real crystal has a lower symmetry."}, "values": {"band_gap_eV": 0.0, "band_gap_with_spin_orbit_eV": null}, "structure": {"cell": {"a": 2.892, "c": 7.627}, "sites": [["Cu", "1a", 0, 0, 0], ["Ag", "1b", 0, 0, 0.5], ["Au", "2h", 0.5, 0.5, 0.2261]], "relaxed_in": "r²SCAN", "starting_structure": "a calculated one from the Alexandria database"}, "ground_state": {"method": "r²SCAN", "program": "dft", "energy_above_hull_meV_per_atom": 0, "band_gap_eV": 0.0, "band_gap_with_spin_orbit_eV": 0.0, "magnetic_order": "none"}, "notes_on_the_results": {"notes": ["HSE06 with spin–orbit coupling wasn't run, since so plain a metal would have no gap with it either.", "The remaining notes are on the crystal's structure and ground state.", "The crystal's relaxation began in space group Pmmm with 4 atoms in the primitive cell, and ended within 0.03 Å of the higher symmetry of space group P4/mmm."]}, "run_times": {"this_property": ["HSE06 single point with band energies (4 atoms, 324 k-points, bands at 8 k-points): 15 s on 16 vCPUs (AMD EPYC)."]}}